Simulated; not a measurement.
{"formula": "Bi12TiO20", "space_group": "I23", "property": "the elastic constants, and the bulk, shear and Young's moduli, in a hybrid", "method": {"name": "small strains in a hybrid, starting from the crystal as relaxed in r²SCAN0", "program": "dft", "run_in": "r²SCAN0", "as_run": ["The DFT code strained the relaxed crystal in r²SCAN0. Its stresses are corrected for a coarse k-mesh by runs of r²SCAN."], "in_general": "The crystal is strained slightly along each independent direction, in the hybrid that relaxed it and its own magnetic order. Each cell's atoms are relaxed on a coarse k-mesh, and r²SCAN's change of stress on a fine one corrects for that, except in a magnetic or correlated insulator, or where a strain nearly closes r²SCAN's gap. The moduli are Hill's means at 0 K. The DFT code relaxes the crystal and each strained cell's atoms, and gives the stresses. Our own scripts combine them and fit the constants."}, "notes": ["The DFT code strained the relaxed crystal in r²SCAN0. Its stresses are corrected for a coarse k-mesh by runs of r²SCAN."], "values": {"bulk_modulus_in_GPa": 65, "shear_modulus_in_GPa": 31, "Young's_modulus_in_GPa": 81}, "structure": {"cell": {"a": 10.165}, "sites": [["Bi", "24f", 0.0171, 0.1767, 0.3188], ["Ti", "2a", 0, 0, 0], ["O", "8c", 0.1922, 0.1922, 0.1922], ["O", "8c", 0.3971, 0.3971, 0.3971], ["O", "24f", 0.014, 0.3654, 0.7451]], "relaxed_in": "r²SCAN0", "starting_structure": "a calculated one from the Materials Project"}, "notes_on_the_results": {"notes": ["Elastic constants in GPa (atoms relaxed under strains of about 1%): C₁₁ = 135, C₁₂ = 29.3, C₄₄ = 21.5.", "A polycrystal, by Hill's mean: bulk modulus 64.6 GPa, shear modulus 31.2 GPa, Young's modulus 80.6 GPa, Poisson's ratio 0.29.", "Held at the hybrid's lattice and not its own, and with its atoms relaxed, r²SCAN gives a bulk modulus of 66.6 GPa and a shear modulus of 34.4 GPa."]}, "run_times": {"this_calculation": ["r²SCAN relaxation in a fixed cell for the elastic constants, 3 runs (33 atoms, 32 k-points): from 23 s (6 steps) to 1.9 min (7 steps) on 16 vCPUs, summing to 4.1 min.", "r²SCAN0 relaxation in a fixed cell for the elastic constants, 2 runs (33 atoms, 2×2×2 k-mesh, 5 steps): 40 to 61 s each on 16 vCPUs.", "r²SCAN single point for the elastic constants, 2 runs (33 atoms, 2×2×2 k-mesh): 9 s each on 4 vCPUs (AMD EPYC).", "r²SCAN single point for the elastic constants, 2 runs (33 atoms, 32 k-points): 10 to 11 s each on 16 vCPUs (AMD EPYC).", "Together these used 99 vCPU-minutes."]}}